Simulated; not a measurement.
{"molecule": "PtCl4", "what": "The cross section and rate for the ionisation of platinum tetrachloride by electrons, with its polarisability, in the gas", "formula": "Cl4Pt", "about": "Each species is calculated as one molecule in vacuum, in its lowest form found. Molecules are chosen to fill series, and some have never been made.", "series": ["The ions of MCl4, in the gas", "The ions of PtX4, in the gas", "The ions of PtClₙ, in the gas"], "method": {"structure": "The lowest form found of the neutral, a triplet, from starts that the learned potential OrbMol-v2 proposed. It was relaxed in ωB97X-D3(BJ), in PySCF.", "cross_section": "The binary-encounter-Bethe (BEB) model of Kim and Rudd (Phys. Rev. A 50, 3954), a formula with no fitted constant, on the binding and kinetic energies of Hartree–Fock orbitals from PySCF 2.15.1. Those are in def2-TZVP. The level with the largest share (71%) of the orbital that ωB97X-D3(BJ)'s ion lacks is moved to ωB97M-V's vertical ionisation energy, as is any that lies above that, and the others keep Hartree–Fock's energies, which are often too deep. The rates depend strongly on those levels, so they're rougher than the peak. It's the total over all the ions that a collision gives, but leaves out excitation followed by autoionisation. Orbitals of like energies are listed together. Atoms beyond Ne have that basis uncontracted, and SBKJC core potentials, after Huo and Kim (Chem. Phys. Lett. 319, 576). Ionisation from those cores is left out.", "on_G₀W₀'s_levels": "The same sum, on ωB97X-D3(BJ)'s orbitals in that basis, with their binding energies from PySCF's G₀W₀ (density-fitted, by analytic continuation), and with no level moved. Each estimates a band of the photoelectron spectrum, without spin–orbit coupling, though beyond about 20 eV a real band often breaks up into satellites. Levels that DFT puts deeper than 40 eV only keep DFT's energies, and are marked so. A level's make-up is Löwdin's, in the free atoms' orbitals. Each spin has levels of its own, which only roughly stand for the ion's multiplets.", "dipole_and_polarisability": "ωB97M-V without its VV10 term, in PySCF, with all electrons in x2c-TZVPPall and diffuse functions. The polarisability is the electronic part alone, from the dipole in small static fields."}, "checks_against_measurements": ["On 1 measured peak cross section of a transition metal's compound, BEB on Hartree–Fock's levels is off by 0.30 Å² (2.0%), but that is too few to judge. BEB on G₀W₀'s levels is off by 9.7%.", "The rates, and the cross sections away from the peak, aren't checked.", "On 23 measured first photoelectron bands of transition metals' compounds (mostly closed shells), G₀W₀ is off by a mean of 0.25 eV (2.6%) and at most 0.7 eV, which passes the limit of 5% that was set beforehand. Their deeper levels aren't checked.", "On 16 measured polarisabilities (of hydrides, halides, three metallocenes and OsO4), ωB97M-V is off by a mean of 0.31 Å³ (3.6%), which passes the limit of 6% that was set beforehand, as do its trends. It had no case like this one, so this counts as unchecked."], "doubts": ["Some of these results are doubtful; see the notes after them."], "vertical_ionisation_energy_eV": {"ωB97M-V": 10.83, "PBE0-D3(BJ)": 10.55, "r²SCAN-D4": 10.18, "B2GP-PLYP-D3(BJ)": 10.96, "CCSD(T)": 10.99}, "Hartree–Fock_orbitals_[binding_eV,kinetic_eV,electrons]": [[11.4, 23.6, 1, "moved to the ionisation energy"], [12.3, 26.9, 2], [12.8, 39.7, 1], [12.9, 20.2, 1], [12.9, 26.2, 4], [13.2, 36.2, 1], [13.3, 32.0, 2], [13.8, 24.7, 1], [14.2, 30.4, 2], [14.6, 23.6, 5], [15.1, 41.8, 1], [15.6, 37.5, 1], [17.7, 36.6, 1], [18.6, 43.0, 2], [19.1, 50.7, 2], [19.7, 62.3, 2], [20.0, 55.7, 1], [29.9, 16.0, 5], [30.5, 17.5, 1], [31.0, 14.7, 2], [75.2, 64.7, 3], [78.6, 64.4, 3], [126.0, 49.6, 1], [128.6, 49.2, 1]], "BEB_cross_section_Å²": {"12 eV": 0.0756, "15 eV": 1.33, "20 eV": 4.99, "30 eV": 10.3, "50 eV": 14.8, "70 eV": 15.8, "100 eV": 15.5, "200 eV": 12.4, "500 eV": 7.29, "1000 eV": 4.42}, "its_peak": {"eV": 76, "Å²": 15.9}, "BEB_rate_coefficient_for_Maxwellian_electrons_m³_per_s": {"kT = 2 eV": {"value": 1.8e-16, "with_the_methods'_highest_and_lowest_ionisation_energies": [1.8e-16, 2e-16]}, "kT = 3 eV": {"value": 2.1e-15, "with_the_methods'_highest_and_lowest_ionisation_energies": [2e-15, 2.2e-15]}, "kT = 5 eV": {"value": 1.7e-14, "with_the_methods'_highest_and_lowest_ionisation_energies": [1.7e-14, 1.7e-14]}, "kT = 10 eV": {"value": 1e-13, "with_the_methods'_highest_and_lowest_ionisation_energies": [1e-13, 1e-13]}}, "on_G₀W₀'s_levels": {"G₀W₀_levels_[binding_eV,kinetic_eV,electrons,make-up]": [[10.8, 45.0, 1, "67% Cl 3p, 33% Pt 5d"], [10.9, 24.3, 1, "100% Cl 3p"], [11.2, 27.2, 2, "100% Cl 3p"], [11.3, 41.1, 3, "75% Cl 3p, 25% Pt 5d"], [11.9, 26.1, 4, "99% Cl 3p"], [12.0, 20.8, 1, "97% Cl 3p"], [12.2, 50.8, 1, "66% Pt 5d"], [12.4, 25.0, 1, "100% Cl 3p"], [12.7, 50.5, 1, "64% Pt 5d"], [13.2, 22.0, 1, "99% Cl 3p"], [13.4, 24.4, 4, "97% Cl 3p"], [13.4, 38.9, 2, "55% Pt 5d, 45% Cl 3p"], [14.9, 51.6, 2, "77% Pt 5d, 22% Cl 3p"], [15.4, 42.9, 1, "66% Pt 5d, 33% Cl 3p"], [15.8, 33.8, 2, "58% Cl 3p, 27% Pt 5d"], [15.8, 39.2, 1, "47% Cl 3p, 43% Pt 5d"], [15.8, 45.0, 1, "69% Pt 5d, 30% Cl 3p"], [16.2, 40.6, 1, "46% Pt 5d, 45% Cl 3p"], [25.2, 15.9, 4, "99% Cl 3s"], [25.3, 17.7, 2, "86% Cl 3s"], [26.0, 14.6, 2, "78% Cl 3s"], [67.0, 64.8, 3, "99% Pt 5p", "DFT's"], [68.0, 64.8, 3, "99% Pt 5p", "DFT's"], [113.5, 50.4, 2, "99% Pt 5s", "DFT's"]], "BEB_cross_section_Å²": {"12 eV": 0.311, "15 eV": 2.78, "20 eV": 7.55, "30 eV": 13.8, "50 eV": 18.6, "70 eV": 19.5, "100 eV": 18.8, "200 eV": 14.7, "500 eV": 8.56, "1000 eV": 5.16}, "its_peak": {"eV": 71, "Å²": 19.5}, "BEB_rate_coefficient_for_Maxwellian_electrons_m³_per_s": {"kT = 2 eV": 3.7e-16, "kT = 3 eV": 3.6e-15, "kT = 5 eV": 2.6e-14, "kT = 10 eV": 1.4e-13}, "agreement": "Its first level, at 10.78 eV, is within 1% of ωB97M-V's vertical ionisation energy without its spin–orbit shift. Its peak is 23% above that on Hartree–Fock's levels, and its rate at kT = 3 eV is 74% above theirs."}, "in_ωB97M-V": {"dipole_moment_D": 0.0, "mean_polarisability_Å³": 21.9}, "atoms_in_ωB97X-D3(BJ)_Å": "Pt 0.000 0.000 0.000; Cl 2.095 -0.260 0.675; Cl -2.095 0.259 -0.673; Cl 0.019 2.086 0.748; Cl -0.019 -2.086 -0.748", "notes_on_the_results": {"doubts": ["In B2GP-PLYP-D3(BJ), PtCl4⁺ at the neutral's structure slid away from the electronic state that it started in."]}, "run_times": ["ωB97X-D3(BJ) relaxations of a neutral species, with its vibrations, and its single points in four functionals and with spin–orbit coupling, and its ions at that structure, its Hartree–Fock orbitals and its dipole in small fields, in PySCF (5 atoms): 1,437 s on 8 vCPUs (AMD EPYC).", "ωB97X-D3(BJ) single points of a neutral and its cation, with the neutral's Hartree–Fock orbitals and G0W0 levels, in PySCF (5 atoms): 270 s on 4 vCPUs (AMD EPYC)."]}